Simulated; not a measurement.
{"molecule": "B(NCO)3", "what": "The cross section and rate for the ionisation of tris(isocyanato)borane by electrons, with its polarisability, in the gas", "formula": "C3BN3O3", "ligands": {"NCO": "isocyanato"}, "about": "Each species is calculated as one molecule in vacuum, in its lowest form found. Molecules are chosen to fill series, and some have never been made.", "series": ["The ions of M(NCO)3, in the gas", "The ions of BX3, in the gas", "The ions of BH₃₋ₙ(NCO)ₙ, in the gas", "The ions of BMe₃₋ₙ(NCO)ₙ, in the gas", "The ions of BCl₃₋ₙ(NCO)ₙ, in the gas"], "method": {"structure": "The lowest form found of the neutral, a singlet, from starts that the learned potential OrbMol-v2 proposed. It was relaxed in ωB97X-D3(BJ), in PySCF.", "cross_section": "The binary-encounter-Bethe (BEB) model of Kim and Rudd (Phys. Rev. A 50, 3954), a formula with no fitted constant, on the binding and kinetic energies of Hartree–Fock orbitals from PySCF 2.15.1. Those are in def2-TZVP. The level with the largest share (100%) of the orbital that ωB97X-D3(BJ)'s ion lacks is moved to ωB97M-V's vertical ionisation energy, as is any that lies above that, and the others keep Hartree–Fock's energies, which are often too deep. The rates depend strongly on those levels, so they're rougher than the peak. It's the total over all the ions that a collision gives, but leaves out excitation followed by autoionisation. Orbitals of like energies are listed together.", "on_G₀W₀'s_levels": "The same sum, on ωB97X-D3(BJ)'s orbitals in that basis, with their binding energies from PySCF's G₀W₀ (density-fitted, by analytic continuation), and with no level moved. Each estimates a band of the photoelectron spectrum, without spin–orbit coupling, though beyond about 20 eV a real band often breaks up into satellites. Levels that DFT puts deeper than 40 eV only keep DFT's energies, and are marked so. A level's make-up is Löwdin's, in the free atoms' orbitals.", "dipole_and_polarisability": "ωB97M-V without its VV10 term, in PySCF, with all electrons in x2c-TZVPPall and diffuse functions. The polarisability is the electronic part alone, from the dipole in small static fields."}, "checks_against_measurements": ["On 13 measured peak cross sections of main-group molecules (etchants, CO2 and halides of Si, Ga, Ge and Sn), BEB on Hartree–Fock's levels is off by a mean of 1.54 Å² (20.6%), and it misses the limits that were set beforehand (20% in values, 50% in their differences, and 85% of those with the right sign). Its mean signed error is -9.8%, and its largest is 3.71 Å². Its differences between related molecules are 38% off, and 10 of the 11 that are clearly not zero have the right sign. On those 13, BEB on G₀W₀'s levels is off by 22.7%, and misses the limits too. On 7 more (alcohols, oxides of nitrogen and C2H2), which are too few to judge, the two are off by 12.5% and 20.6%, or 16.1% and 19.5% with a rough value for SiMe4.", "The rates, and the cross sections away from the peak, aren't checked.", "On 240 measured photoelectron bands up to 20 eV, of 50 small closed-shell molecules with no metal (matched in order), G₀W₀ is off by a mean of 0.24 eV (1.6%) and at most 1.0 eV, which passes the limit of 3% that was set beforehand. On 58 measured first bands of closed shells, many with heavy atoms, G₀W₀ is off by a mean of 0.15 eV (1.3%) and at most 0.5 eV, which passes the limit of 3% that was set beforehand. Radicals' aren't checked.", "On 16 measured polarisabilities (of hydrides, halides, three metallocenes and OsO4), ωB97M-V is off by a mean of 0.31 Å³ (3.6%), which passes the limit of 6% that was set beforehand, as do its trends. It had no case like this one, so this counts as unchecked."], "doubts": ["Some of these results are doubtful; see the notes after them."], "vertical_ionisation_energy_eV": {"ωB97M-V": 11.48, "PBE0-D3(BJ)": 11.08, "r²SCAN-D4": 10.7, "B2GP-PLYP-D3(BJ)": 11.47, "CCSD(T)": 11.59}, "Hartree–Fock_orbitals_[binding_eV,kinetic_eV,electrons]": [[12.6, 50.9, 4, "moved to the ionisation energy"], [12.8, 54.4, 2], [13.6, 52.7, 4], [14.5, 46.6, 2], [18.3, 48.5, 10], [18.7, 43.8, 2], [20.4, 67.5, 6], [22.1, 55.9, 4], [25.0, 50.5, 2], [34.7, 59.6, 4], [35.5, 56.5, 2], [40.8, 75.5, 6], [210.4, 296.7, 2], [311.1, 436.0, 6], [424.5, 601.7, 6], [561.7, 794.4, 6]], "BEB_cross_section_Å²": {"12 eV": 0.0713, "15 eV": 0.781, "20 eV": 2.57, "30 eV": 6.63, "50 eV": 10.9, "70 eV": 12.5, "100 eV": 12.9, "200 eV": 11.2, "500 eV": 7.01, "1000 eV": 4.37}, "its_peak": {"eV": 96, "Å²": 12.9}, "BEB_rate_coefficient_for_Maxwellian_electrons_m³_per_s": {"kT = 2 eV": {"value": 1.1e-16, "with_the_methods'_highest_and_lowest_ionisation_energies": [1e-16, 1.5e-16]}, "kT = 3 eV": {"value": 1.2e-15, "with_the_methods'_highest_and_lowest_ionisation_energies": [1.1e-15, 1.4e-15]}, "kT = 5 eV": {"value": 9.8e-15, "with_the_methods'_highest_and_lowest_ionisation_energies": [9.6e-15, 1.1e-14]}, "kT = 10 eV": {"value": 6.5e-14, "with_the_methods'_highest_and_lowest_ionisation_energies": [6.4e-14, 6.8e-14]}}, "on_G₀W₀'s_levels": {"G₀W₀_levels_[binding_eV,kinetic_eV,electrons,make-up]": [[11.8, 55.3, 6, "61% N 2p, 34% O 2p"], [12.5, 55.6, 4, "57% N 2p, 37% O 2p"], [13.5, 48.8, 2, "43% O 2p, 41% N 2p"], [16.6, 48.9, 10, "44% O 2p, 35% C 2p"], [17.0, 42.7, 2, "34% C 2p, 32% O 2p"], [18.0, 70.1, 6, "65% O 2p"], [19.6, 53.6, 4, "50% N 2p"], [22.3, 51.0, 2, "63% N 2p"], [29.6, 61.2, 4, "44% N 2s, 25% C 2p"], [30.2, 57.8, 2, "48% N 2s, 25% C 2p"], [34.8, 76.7, 6, "55% O 2s"], [189.6, 296.2, 2, "99% B 1s", "DFT's"], [284.2, 435.2, 6, "99% C 1s", "DFT's"], [393.2, 601.2, 6, "99% N 1s", "DFT's"], [525.0, 793.7, 6, "100% O 1s", "DFT's"]], "BEB_cross_section_Å²": {"12 eV": 0.0453, "15 eV": 0.995, "20 eV": 3.38, "30 eV": 8.03, "50 eV": 12.8, "70 eV": 14.4, "100 eV": 14.7, "200 eV": 12.6, "500 eV": 7.83, "1000 eV": 4.86}, "its_peak": {"eV": 92, "Å²": 14.8}, "BEB_rate_coefficient_for_Maxwellian_electrons_m³_per_s": {"kT = 2 eV": 1.3e-16, "kT = 3 eV": 1.5e-15, "kT = 5 eV": 1.2e-14, "kT = 10 eV": 7.8e-14}, "agreement": "Its first level, at 11.74 eV, is 2% above ωB97M-V's vertical ionisation energy. Its peak is 14% above that on Hartree–Fock's levels, and its rate at kT = 3 eV is 26% above theirs."}, "in_ωB97M-V": {"dipole_moment_D": 0.0, "mean_polarisability_Å³": 11.7}, "atoms_in_ωB97X-D3(BJ)_Å": "B 0.000 0.000 0.000; O -2.334 -0.032 -2.737; C -1.537 0.204 -1.929; N -0.699 0.541 -1.127; O 1.929 2.959 0.663; C 1.428 1.914 0.641; N 0.962 0.801 0.698; O 0.392 -2.908 2.076; C 0.103 -2.108 1.289; N -0.262 -1.341 0.430", "notes_on_the_results": {"doubts": ["In PBE0-D3(BJ) and r²SCAN-D4, B(NCO)3⁺ at the neutral's structure slid away from the electronic state that it started in."]}, "run_times": ["ωB97X-D3(BJ) relaxations of a neutral species, with its vibrations, and its single points in four functionals and with spin–orbit coupling, and its ions at that structure, its Hartree–Fock orbitals and its dipole in small fields, in PySCF (10 atoms): 1,002 s on 8 vCPUs (AMD EPYC).", "ωB97X-D3(BJ) single points of a neutral and its cation, with the neutral's Hartree–Fock orbitals and G0W0 levels, in PySCF (10 atoms): 61 s on 8 vCPUs (Intel Xeon)."]}